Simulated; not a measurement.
{"formula": "Li5BrCl4", "space_group": "C2/m", "property": "refractive index and optical absorption", "method": {"name": "r²SCAN by independent particles, moved to HSE06's gap, without excitons, local fields, phonons or spin–orbit coupling", "program": "dft", "known_error": "In our tests on 54 crystals with direct gaps over 1.2 eV, it missed the refractive index measured below the gap by 3% on average, while Abbe numbers were about a quarter too high, and absorption near the edge was often only half the measured."}, "notes": ["The onsets rest on HSE06's gap, which is too narrow in such halides, and leave out excitons, which lower a real edge and so take back part of that error. In our tests on five, that gap lay from 1.5 eV under the measured edge of absorption to 0.3 above it.", "The remaining notes are on the crystal's structure and ground state.", "The gap of a halide in r²SCAN is typically 25 to 35% too narrow, by our tests."], "structure": {"cell": {"a": 12.173, "b": 3.671, "c": 8.998, "beta": 119.49}, "sites": [["Li", "2a", 0, 0, 0], ["Li", "4i", 0.2046, 0, 0.8088], ["Li", "4i", 0.3956, 0, 0.6082], ["Br", "2c", 0, 0, 0.5], ["Cl", "4i", 0.1978, 0, 0.2966], ["Cl", "4i", 0.3987, 0, 0.0955]], "relaxed_in": "r²SCAN", "starting_structure": "a calculated one from the Alexandria database"}, "values": {"refractive_index_at_long_wavelengths": 1.74, "electronic_permittivity": 3.02, "refractive_index_at_589_nm": 1.76, "birefringence_at_long_wavelengths": 0.001, "birefringence_at_589_nm": 0.001, "abbe_number": 48, "onset_of_direct_absorption_at_1_per_μm_eV": 7.16, "onset_above_band_gap_eV": 0.35, "onset_of_direct_absorption_at_10_per_μm_eV": 7.75, "direct_absorption_at_589_nm_per_μm": 0, "efficiency_of_an_ideal_solar_cell_0.5_μm_thick_by_direct_absorption_percent": 0.0}, "ground_state": {"method": "r²SCAN", "program": "dft", "energy_above_hull_meV_per_atom": 8, "magnetic_order": "none"}, "notes_on_the_results": {"notes": ["Every transition is moved up by 0.41 eV, which makes the least direct gap 6.90 eV, as in HSE06. The band gap in HSE06 is 6.81 eV, and without phonons nothing is absorbed between the two.", "The transition across r²SCAN's least direct gap, at Γ, is allowed: its Kane energy 2|p|²/m is 1.64 eV, as a mean over polarisations.", "Some polarisation reaches 1 per μm at 6.93 eV, and at 7.33 eV all of them do, a spread of 0.40 eV. The first polarisation lies along b and the last at 13° from c, 90° apart.", "Up to 14 eV, the mean ε₂, smoothed by 0.1 eV, has peaks of 6.9 at 10.0 eV and 6.6 at 11.1 eV."]}, "run_times": {"this_property": ["HSE06 single point with band energies (10 atoms, 30 k-points, bands at 4 k-points): 20 s on 16 vCPUs (Intel Xeon).", "r²SCAN single point with independent-particle optics (10 atoms, 108 k-points, 64 bands, k·p interpolation between the k-points): 47 s on 4 vCPUs (Intel Xeon).", "r²SCAN single point with independent-particle optics (10 atoms, 108 k-points, 1 k-point for the optics, 24 empty bands): 15 s on 4 vCPUs (Intel Xeon).", "Together these used 9.5 vCPU-minutes."]}}